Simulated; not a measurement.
{"formula": "Sr5Mn5O13", "space_group": "P4/m", "property": "effective masses", "method": {"name": "r²SCAN+U without spin–orbit coupling or phonons, as the bare bands' conductivity masses, averaged over each edge's carriers at 300 K", "program": "The DFT code and BoltzTraP2 26.3.1", "known_error": "We have no test on magnets, whose masses depend strongly on the functional and the U."}, "notes": ["A carrier's mass is the harmonic mean over directions.", "The distance to the next band is the least at one k-point, among the states within 0.1 eV of the edge.", "The masses are averaged over magnetic domains.", "The moments are held in their order, which a real crystal may have lost at 300 K. Another order, even of nearly the same energy, can halve or double a heavy mass.", "These masses can depend strongly on the U, and with the same U two codes differed by a quarter in one of our tests. Real carriers in such a crystal may hop as small polarons, which are left out.", "The remaining notes are on the crystal's structure and ground state.", "In our tests on oxides, the gap in r²SCAN with a U missed measured ones by 0.5 eV on average, and was about as often too wide as too narrow.", "r²SCAN+U can choose the wrong magnetic order, or give one to a crystal that really has none."], "caution": "Some of these results are doubtful; see the notes after them.", "structure": {"cell": {"a": 8.622, "c": 3.812}, "sites": [["Sr", "1a", 0, 0, 0], ["Sr", "4j", 0.2177, 0.3846, 0], ["Mn", "1d", 0.5, 0.5, 0.5], ["Mn", "4k", 0.0985, 0.6942, 0.5], ["O", "1c", 0.5, 0.5, 0], ["O", "4j", 0.0877, 0.6677, 0], ["O", "4k", 0.0981, 0.2136, 0.5], ["O", "4k", 0.2901, 0.5728, 0.5]], "relaxed_in": "r²SCAN+U (U = 1.7 eV on Mn)", "starting_structure": "a measured one from the Crystallography Open Database"}, "values": {"electron_mass_mₑ": 0.82, "electron_masses_by_direction_mₑ": {"in the ab plane": 6.7, "along c": 0.3}, "electron_density_of_states_mass_mₑ": 2.4, "effective_density_of_conduction_states_at_300_K_per_cm3": 9.5e+19, "distance_to_the_next_conduction_band_of_its_spin_eV": 0.38, "hole_mass_mₑ": 2.5, "hole_masses_by_direction_mₑ": {"in the ab plane": 2.0, "along c": 4.2}, "hole_density_of_states_mass_mₑ": 4.8, "effective_density_of_valence_states_at_300_K_per_cm3": 2.7e+20, "distance_to_the_next_valence_band_of_its_spin_eV": 0.11}, "ground_state": {"method": "r²SCAN+U", "program": "dft", "energy_above_hull_meV_per_atom": 4, "magnetic_order": "antiferromagnetic"}, "notes_on_the_results": {"notes": ["The gap of these bands, 1.11 eV, is well under HSE06's, 2.02, but HSE06 can overstate the gaps of such compounds, so either may be the nearer.", "The magnetic cell is twice as large as the crystal's primitive cell. That folds the bands, so the next band can be the same one, brought from another wavevector."]}, "run_times": {"this_property": ["r²SCAN+U single point with band energies, 9 runs (46 atoms, 90 k-points, spin-polarised): from 50 s (bands at 1 k-point) to 3.4 min (bands at 253 k-points) on 16 vCPUs (AMD EPYC), summing to 21 min.", "BoltzTraP2, band interpolation and Boltzmann transport (46 atoms, 18 bands, 562 irreducible k-points): 16 s on 4 vCPUs (Intel Xeon).", "Together these used 5.6 vCPU-hours."]}}